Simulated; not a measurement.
{"subject": "Diffusion of Ta along the coincidence interface of Cu(111) with Ru(0001)", "series": ["Solutes and the host's own atoms diffusing along the coincidence interface of Cu(111) with Ru(0001), in which the moving element changes", "Diffusion of Ta along interfaces of Cu (fcc), in which the liner or cap changes"], "method": "Plane-wave PAW r²SCAN, at a cutoff of 450 eV, with no spin–orbit coupling, zero-point energy, tunnelling or entropy. The periodic cell has 417 sites and one defect, 15.8 Å from its images. Its size is fixed, as are the atoms at its second interface, 14.7 Å away through the Cu and 8.7 Å on the other side. The perfect crystal's cell has 108 sites, and meshes that are about as dense. A learned potential proposed the defect's forms and the hops between them, some of several atoms at once, from 4.5 Å into the Cu, where heights are negative, to 1.0 Å beyond the interface. The guest wasn't tried on the sites of the Ru or inside that, where it may lie lower. An optimiser of ours then relaxed on r²SCAN's forces the forms that might be lowest, and the forms and saddles of the lowest routes, aiming at 0.03 eV/Å, on 2 k-points and with a Gaussian smearing of 0.25 eV. It passed by those of the host's hops that the potential, corrected by the case's DFT results, put about 0.3 eV or more under their route's top. Hops in which atoms pass from site to site in a ring round the cell were left out. Each relaxed hop was traced from end to end, in steps that move no atom by more than about 1 Å, so a short one may have no points but its ends and its top. No frequencies were calculated. Each energy is a single point on 12 k-points, with a search for lower electronic states, extrapolated from a smearing of 0.15 eV. There the program solves a few k-points and interpolates to the rest, and the search's trials take a coarser mesh. The other methods are such single points on r²SCAN's deciding structures, on 12 k-points, scaled to their own volume of Cu: PBEsol (360 eV, lengths × 0.9964) and RPBE (360 eV, lengths × 1.0269). Lengths, charges and moments are r²SCAN's. A route is a chain of hops that carries Ta on without end, at least partly along the named direction, and its migration barrier is its highest point over that defect's lowest form. A guest and its vacancy or extra atom travel together, within about half the cell's width, so routes on which they part are left out. Each activation energy counts from the lowest state in its own cell, so where the interface binds the mover it can have a higher one than the crystal and still carry more. An activation energy adds the cost of forming that defect from the lowest state of Ta in the same cell, with the host's atoms taken from or given to the perfect crystal.", "known_errors": "In random cases without a gap, a second search, twice as hard and on another potential, changed the easiest direction's value by 0.03 eV on average (2% of the mean value), and by over 0.1 eV in 4 of 32, and the other direction's by 0.02 eV on average (1% of the mean value), and by over 0.1 eV in 3 of 32. In tests, mostly of metals' grain boundaries, a new search in a cell of about twice the area changed the easiest direction's value by 0.15 eV on average (8% of the mean value), and by over 0.1 eV in 7 of 12, and the other direction's by 0.13 eV on average (6% of the mean value), and by over 0.1 eV in 3 of 11. One ordered boundary or interface at 0 K isn't a real one, which is more disordered and has many routes.", "lab_check": "This sort missed its lab check, of activation energies along wires' interfaces. Differences between liners or caps were off by 0.39 eV, or 128% of their measured size. Real liners and caps are often amorphous, and ours are crystals.", "clean_interface": {"method": "r²SCAN", "surface_cells_of_wire_and_partner": [13, 12], "angle_between_their_shortest_lattice_vectors_deg": 16.1, "wire_strain_percent": 0, "partner_principal_strains_percent": [-2.7, -2.7], "wire_thickness_A": 14.7, "partner_thickness_A": 8.7, "wire_atoms_in_a_full_layer": 13, "wire_atoms_added_at_the_interface": 0, "wires_outer_layers": [{"atoms": 13, "spacing_from_the_partners_first_layer_A": 2.29}], "pairs_across_the_interface": {"Cu-Ru": {"shortest_A": 2.47, "within_3.34_A": {"pairs_per_nm2": 58.4, "mean_A": 2.85}}}, "work_of_separation_J_m2": 3.27, "work_of_parting_one_layer_within_the_wire_J_m2": 3.22, "found_by": "learned potentials' searches over translations and the number of the wire's atoms, with the lowest forms relaxed in r²SCAN. The orientation and termination were chosen, and the interface was kept sharp."}, "doubts": ["This cell has three times the area of our usual one for this interface, in which a defect can join its own image, so other movers' values in that one aren't strictly comparable."], "in_the_perfect_crystal": [{"defect": "Ta on a site", "searched": {"PET-MAD": {"starts": 5, "forms": 1}, "r²SCAN": {"forms": 1}}, "forms": [{"form": "A", "Ta": {"neighbours_A": {"Cu": [2.59, 2.59, 2.59, 2.59, 2.59, 2.59, 2.59, 2.59, 2.59, 2.59, 2.59, 2.59]}, "next_atom_beyond_those_A": 3.57, "Voronoi_volume_A3": 12.3, "from_the_nearest_Cu_site_A": 0.0, "Bader_charge_e": 1.18, "moment_muB": 0.0}, "over_the_lowest_form_eV": {"r²SCAN": 0.0}}], "lowest_form_over_the_lowest_state_of_Ta_here_eV": {"r²SCAN": 0.0, "PBEsol": 0.0, "RPBE": 0.0}}, {"defect": "Ta in place of Cu, with one Cu vacancy", "searched": {"PET-MAD": {"starts": 20, "forms": 6, "paths": 8}, "r²SCAN": {"forms": 6, "paths": 2}}, "forms": [{"form": "A", "Ta": {"neighbours_A": {"Cu": [2.59, 2.59, 2.59, 2.59, 2.59, 2.59, 2.59, 2.59, 2.6, 2.6, 2.6, 2.6]}, "next_atom_beyond_those_A": 3.57, "Voronoi_volume_A3": 12.3, "from_the_nearest_Cu_site_A": 0.01, "Bader_charge_e": 1.18, "moment_muB": 0.0}, "emptiest_Cu_site_before_it_was_emptied": {"neighbours_A": {"Cu": [2.53, 2.53, 2.53, 2.53, 2.53, 2.53, 2.53, 2.53, 2.53, 2.53, 2.53, 2.53]}, "next_atom_beyond_those_A": 3.58, "Voronoi_volume_A3": 11.4}, "nearest_atom_to_that_site_now_A": 2.48, "Ta_to_that_A": 6.68, "over_the_lowest_form_eV": {"r²SCAN": 0.0}}, {"form": "B", "Ta": {"neighbours_A": {"Cu": [2.55, 2.55, 2.55, 2.55, 2.58, 2.58, 2.64, 2.64, 2.64, 2.64, 2.67]}, "next_atom_beyond_those_A": 3.39, "Voronoi_volume_A3": 13.5, "from_the_nearest_Cu_site_A": 0.16, "Bader_charge_e": 1.19, "moment_muB": 0.0}, "emptiest_Cu_site_before_it_was_emptied": {"neighbours_A": {"Cu": [2.53, 2.53, 2.53, 2.53, 2.53, 2.53, 2.53, 2.53, 2.53, 2.53, 2.53, 2.53]}, "next_atom_beyond_those_A": 3.58, "Voronoi_volume_A3": 11.4}, "nearest_atom_to_that_site_now_A": 2.36, "Ta_to_that_A": 2.36, "over_the_lowest_form_eV": {"r²SCAN": 0.01}}, {"form": "C", "Ta": {"neighbours_A": {"Cu": [2.58, 2.58, 2.58, 2.58, 2.59, 2.59, 2.6, 2.6, 2.6, 2.6, 2.61, 2.62]}, "next_atom_beyond_those_A": 3.55, "Voronoi_volume_A3": 12.3, "from_the_nearest_Cu_site_A": 0.03, "Bader_charge_e": 1.18, "moment_muB": 0.0}, "emptiest_Cu_site_before_it_was_emptied": {"neighbours_A": {"Cu": [2.53, 2.53, 2.53, 2.53, 2.53, 2.53, 2.53, 2.53, 2.53, 2.53, 2.53, 2.53]}, "next_atom_beyond_those_A": 3.58, "Voronoi_volume_A3": 11.4}, "nearest_atom_to_that_site_now_A": 2.41, "Ta_to_that_A": 5.03, "over_the_lowest_form_eV": {"r²SCAN": 0.02}}, {"form": "D", "Ta": {"neighbours_A": {"Cu": [2.58, 2.58, 2.58, 2.59, 2.59, 2.59, 2.59, 2.59, 2.59, 2.59, 2.59, 2.59]}, "next_atom_beyond_those_A": 3.57, "Voronoi_volume_A3": 12.2, "from_the_nearest_Cu_site_A": 0.0, "Bader_charge_e": 1.17, "moment_muB": 0.0}, "emptiest_Cu_site_before_it_was_emptied": {"neighbours_A": {"Cu": [2.53, 2.53, 2.53, 2.53, 2.53, 2.53, 2.53, 2.53, 2.53, 2.53, 2.53, 2.53]}, "next_atom_beyond_those_A": 3.58, "Voronoi_volume_A3": 11.4}, "nearest_atom_to_that_site_now_A": 2.48, "Ta_to_that_A": 3.58, "over_the_lowest_form_eV": {"r²SCAN": 0.06}}], "lowest_form_over_the_lowest_state_of_Ta_here_eV": {"r²SCAN": 1.12, "PBEsol": 1.22, "RPBE": 0.97}, "main_hops": [{"hop": 1, "between_forms": ["B", "B"], "atoms_that_move_A": [["Ta", 2.2]], "Ta_at_the_top": {"neighbours_A": {"Cu": [2.45, 2.45, 2.45, 2.45, 2.75, 2.75, 2.75, 2.75]}, "next_atom_beyond_those_A": 3.27, "Voronoi_volume_A3": 15.1, "Bader_charge_e": 1.21, "moment_muB": 0.0}, "top_over_its_two_ends_eV": {"r²SCAN": [0.76, 0.76]}, "top_over_the_lowest_form_eV": {"r²SCAN": 0.77}}], "lowest_route_in_any_direction": {"hops_in_a_repeat": 5, "repeat_A": 2.53, "highest_hop": 1, "migration_barrier_eV": {"r²SCAN": 0.77, "PBEsol": 0.75, "RPBE": 0.79}}}, {"defect": "Ta as an interstitial, or on a site beside an interstitial Cu atom", "not_calculated": "The learned potential put this defect's forms, and any routes that it found, over 1 eV above another's."}], "at_the_interface": [{"defect": "Ta on a site", "searched": {"PET-MAD": {"starts": 26, "forms": 10}, "r²SCAN": {"forms": 3}}, "forms": [{"form": "A", "Ta": {"height_A": -0.93, "neighbours_A": {"Ru": [2.48, 2.62, 2.69], "Cu": [2.54, 2.64, 2.65, 2.66, 2.66, 2.68, 2.69, 2.73, 2.76]}, "next_atom_beyond_those_A": 3.54, "Voronoi_volume_A3": 13.1, "from_the_nearest_Cu_site_A": 0.19, "Bader_charge_e": 1.25, "moment_muB": 0.0}, "over_the_lowest_form_eV": {"r²SCAN": 0.0}}], "lowest_form_over_the_lowest_state_of_Ta_here_eV": {"r²SCAN": 0.0, "PBEsol": 0.0, "RPBE": 0.0}}, {"defect": "Ta in place of Cu, with one Cu vacancy", "searched": {"PET-MAD": {"starts": 280, "forms": 248, "paths": 221}, "r²SCAN": {"forms": 22, "paths": 12, "further_tops_looked_at": 5}}, "forms": [{"form": "A", "Ta": {"height_A": -0.93, "neighbours_A": {"Ru": [2.51, 2.57, 2.68], "Cu": [2.6, 2.65, 2.67, 2.67, 2.68, 2.69, 2.7, 2.73, 2.78]}, "next_atom_beyond_those_A": 3.47, "Voronoi_volume_A3": 13.4, "from_the_nearest_Cu_site_A": 0.26, "Bader_charge_e": 1.27, "moment_muB": 0.0}, "emptiest_Cu_site_before_it_was_emptied": {"height_A": -1.24, "neighbours_A": {"Cu": [2.44, 2.46, 2.49, 2.51, 2.51, 2.51, 2.53, 2.59, 2.6], "Ru": [2.47]}, "next_atom_beyond_those_A": 3.17, "Voronoi_volume_A3": 12.2}, "nearest_atom_to_that_site_now_A": 2.15, "Ta_to_that_A": 4.24, "over_the_lowest_form_eV": {"r²SCAN": 0.0}}, {"form": "B", "Ta": {"height_A": -0.93, "neighbours_A": {"Ru": [2.49, 2.58, 2.71], "Cu": [2.56, 2.64, 2.65, 2.67, 2.69, 2.7, 2.71, 2.71, 2.76]}, "next_atom_beyond_those_A": 3.5, "Voronoi_volume_A3": 13.2, "from_the_nearest_Cu_site_A": 0.22, "Bader_charge_e": 1.25, "moment_muB": 0.0}, "emptiest_Cu_site_before_it_was_emptied": {"height_A": -1.24, "neighbours_A": {"Cu": [2.44, 2.46, 2.49, 2.51, 2.51, 2.51, 2.53, 2.59, 2.6], "Ru": [2.47]}, "next_atom_beyond_those_A": 3.17, "Voronoi_volume_A3": 12.2}, "nearest_atom_to_that_site_now_A": 2.28, "Ta_to_that_A": 5.01, "over_the_lowest_form_eV": {"r²SCAN": 0.08}}, {"form": "C", "Ta": {"height_A": -0.94, "neighbours_A": {"Ru": [2.45, 2.61, 2.75], "Cu": [2.56, 2.6, 2.65, 2.65, 2.71, 2.72, 2.73, 2.75]}, "next_atom_beyond_those_A": 3.39, "Voronoi_volume_A3": 14.2, "from_the_nearest_Cu_site_A": 0.18, "Bader_charge_e": 1.25, "moment_muB": 0.0}, "emptiest_Cu_site_before_it_was_emptied": {"height_A": -1.24, "neighbours_A": {"Cu": [2.44, 2.46, 2.49, 2.51, 2.51, 2.51, 2.53, 2.59, 2.6], "Ru": [2.47]}, "next_atom_beyond_those_A": 3.17, "Voronoi_volume_A3": 12.2}, "nearest_atom_to_that_site_now_A": 2.34, "Ta_to_that_A": 2.45, "over_the_lowest_form_eV": {"r²SCAN": 0.1}}, {"form": "D", "Ta": {"height_A": -0.92, "neighbours_A": {"Ru": [2.49, 2.6, 2.66], "Cu": [2.6, 2.6, 2.63, 2.64, 2.69, 2.71, 2.75, 2.78]}, "next_atom_beyond_those_A": 3.5, "Voronoi_volume_A3": 14.2, "from_the_nearest_Cu_site_A": 0.26, "Bader_charge_e": 1.25, "moment_muB": 0.0}, "emptiest_Cu_site_before_it_was_emptied": {"height_A": -1.1, "neighbours_A": {"Cu": [2.41, 2.49, 2.53, 2.54, 2.57, 2.57, 2.57, 2.58, 2.61], "Ru": [2.56, 2.76, 2.87]}, "next_atom_beyond_those_A": 3.53, "Voronoi_volume_A3": 12.2}, "nearest_atom_to_that_site_now_A": 2.12, "Ta_to_that_A": 2.54, "over_the_lowest_form_eV": {"r²SCAN": 0.43}}, {"form": "E", "Ta": {"height_A": -0.93, "neighbours_A": {"Ru": [2.5, 2.59, 2.64], "Cu": [2.51, 2.62, 2.67, 2.68, 2.69, 2.71, 2.74, 2.78]}, "next_atom_beyond_those_A": 3.54, "Voronoi_volume_A3": 14.1, "from_the_nearest_Cu_site_A": 0.26, "Bader_charge_e": 1.24, "moment_muB": 0.0}, "emptiest_Cu_site_before_it_was_emptied": {"height_A": -1.1, "neighbours_A": {"Cu": [2.41, 2.49, 2.53, 2.54, 2.57, 2.57, 2.57, 2.58, 2.61], "Ru": [2.56, 2.76, 2.87]}, "next_atom_beyond_those_A": 3.53, "Voronoi_volume_A3": 12.2}, "nearest_atom_to_that_site_now_A": 2.15, "Ta_to_that_A": 2.42, "over_the_lowest_form_eV": {"r²SCAN": 0.51}}], "lowest_form_over_the_lowest_state_of_Ta_here_eV": {"r²SCAN": 0.72, "PBEsol": 0.82, "RPBE": 0.7}, "main_hops": [{"hop": 1, "between_forms": ["D", "E"], "atoms_that_move_A": [["Ta", 2.39]], "Ta_at_the_top": {"height_A": -0.98, "neighbours_A": {"Ru": [2.48, 2.61, 2.75], "Cu": [2.48, 2.56, 2.58, 2.7, 2.8, 2.83, 2.87, 2.94]}, "next_atom_beyond_those_A": 3.21, "Voronoi_volume_A3": 14.2, "Bader_charge_e": 1.27, "moment_muB": -0.0}, "top_over_its_two_ends_eV": {"r²SCAN": [0.52, 0.44]}, "top_over_the_lowest_form_eV": {"r²SCAN": 0.95}}], "lowest_route_along_[-101]": {"hops_in_a_repeat": 21, "repeat_A": {"[-101]": 6.32, "[1-21]": 6.57}, "highest_hop": 1, "migration_barrier_eV": {"r²SCAN": 0.95, "PBEsol": 0.91, "RPBE": 0.85}}, "lowest_route_along_[1-21]": {"hops_in_a_repeat": 21, "repeat_A": {"[-101]": 6.32, "[1-21]": 6.57}, "highest_hop": 1, "migration_barrier_eV": {"r²SCAN": 0.95, "PBEsol": 0.91, "RPBE": 0.85}}}, {"defect": "Ta as an interstitial, or on a site beside an interstitial Cu atom", "not_calculated": "The learned potential put this defect's forms, and any routes that it found, over 1 eV above another's."}], "result": {"in the perfect crystal": {"carried_in_r²SCAN_by": "Ta in place of Cu, with one Cu vacancy", "activation_energy_eV": {"r²SCAN": 1.89, "PBEsol": 1.97, "RPBE": 1.76}}, "along [-101]": {"carried_in_r²SCAN_by": "Ta in place of Cu, with one Cu vacancy", "activation_energy_eV": {"r²SCAN": 1.67, "PBEsol": 1.73, "RPBE": 1.56}}, "along [1-21]": {"carried_in_r²SCAN_by": "Ta in place of Cu, with one Cu vacancy", "activation_energy_eV": {"r²SCAN": 1.67, "PBEsol": 1.73, "RPBE": 1.56}}, "segregation_energy_eV_negative_if_bound": {"r²SCAN": -1.3, "PBEsol": -1.2, "RPBE": -1.31}, "easiest_top_over_the_lowest_state_in_the_perfect_crystal_eV": {"r²SCAN": 0.37, "PBEsol": 0.53, "RPBE": 0.25}, "easiest_direction_less_the_perfect_crystal_eV": {"r²SCAN": -0.22, "PBEsol": -0.24, "RPBE": -0.2}, "agreement": "The methods agree on the sign. In r²SCAN, PBEsol and RPBE the activation energy is lower along the interface. They span 0.04 eV, or 17% of the largest.", "with_the_segregation_energy_counted": {"about": "That difference plus the segregation energy is the change in the activation energy of the flux of Ta, while it's dilute and in equilibrium with the perfect crystal. A strongly bound one soon fills its sites, and then gains less.", "easiest_direction_less_the_perfect_crystal_eV": {"r²SCAN": -1.52, "PBEsol": -1.44, "RPBE": -1.51}, "agreement": "The methods agree on the sign. In r²SCAN, PBEsol and RPBE that flux has a lower activation energy along the interface. They span 0.08 eV, or 5% of the largest."}, "log10_rates": {"about": "The common logarithm of (kT/h) exp(−E/kT), per second, with that activation energy as E. The prefactor is assumed, and entropies and correlation are left out, so it may be off by a few powers of ten.", "at_100_C": {"easiest direction": {"r²SCAN": -9.7, "PBEsol": -10.5, "RPBE": -8.2, "spread": 2.3}, "perfect crystal": {"r²SCAN": -12.6, "PBEsol": -13.7, "RPBE": -10.9, "spread": 2.8}}, "at_400_C": {"easiest direction": {"r²SCAN": 0.6, "PBEsol": 0.2, "RPBE": 1.5, "spread": 1.3}, "perfect crystal": {"r²SCAN": -1.0, "PBEsol": -1.6, "RPBE": -0.0, "spread": 1.6}}}}, "structures": {"of": "Ta in place of Cu, with one Cu vacancy, at the interface, relaxed in r²SCAN", "cell_A": [[-3.7923, 15.3264, 0.0], [-11.3769, -10.9474, 0.0], [0.0, 0.0, 23.3596]], "interface_at_z_A": 11.68, "symbols": "Ru Ru Ru Ru Ru Ru Ru Ru Ru Ru Ru Ru Ru Ru Ru Ru Ru Ru Ru Ru Ru Ru Ru Ru Ru Ru Ru Ru Ru Ru Ru Ru Ru Ru Ru Ru Cu Cu Cu Cu Cu Cu Cu Cu Cu Cu Cu Cu Cu Cu Cu Cu Cu Cu Cu Cu Cu Cu Cu Cu Cu Cu Cu Cu Cu Cu Cu Cu Cu Cu Cu Cu Cu Cu Cu Ru Ru Ru Ru Ru Ru Ru Ru Ru Ru Ru Ru Ru Ru Ru Ru Ru Ru Ru Ru Ru Ru Ru Ru Ru Ru Ru Ru Ru Ru Ru Ru Ru Ru Ru Ru Ru Ru Ru Ru Ru Ru Ru Ru Ru Ru Ru Ru Ru Ru Ru Ru Ru Ru Ru Ru Ru Ru Ru Ru Ru Ru Ru Ru Ru Ru Ru Ru Ru Ru Ru Ru Ru Ru Ru Ru Ru Ru Ru Ru Ru Ru Ru Ru Ru Ru Ru Ru Ru Ru Ru Ru Ru Ru Ru Ru Ru Ru Ru Ru Ru Ru Ru Ru Ru Ru Ru Ru Cu Cu Cu Cu Cu Cu Cu Cu Cu Cu Cu Cu Cu Cu Cu Cu Cu Cu Cu Cu Cu Cu Cu Cu Cu Cu Cu Cu Cu Cu Cu Cu Cu Cu Cu Cu Cu Cu Cu Cu Cu Cu Cu Cu Cu Cu Cu Cu Cu Cu Cu Cu Cu Cu Cu Cu Cu Cu Cu Cu Cu Cu Cu Cu Cu Cu Cu Cu Cu Cu Cu Cu Cu Cu Cu Cu Cu Cu Cu Cu Cu Cu Cu Cu Cu Cu Cu Cu Cu Cu Cu Cu Cu Cu Cu Cu Cu Cu Cu Cu Cu Cu Cu Cu Cu Cu Cu Cu Cu Cu Cu Cu Cu Cu Cu Cu Cu Cu Cu Cu Cu Cu Cu Cu Cu Cu Cu Cu Cu Cu Cu Cu Cu Cu Cu Cu Cu Cu Cu Cu Cu Cu Cu Cu Cu Cu Cu Cu Cu Cu Cu Cu Cu Cu Cu Cu Cu Cu Cu Cu Cu Cu Cu Cu Cu Cu Cu Cu Cu Cu Cu Cu Cu Cu Cu Cu Cu Cu Cu Cu Cu Cu Cu Cu Cu Cu Cu Cu Cu Cu Cu Cu Cu Cu Cu Cu Cu Cu Cu Cu Cu Cu Cu Cu Cu Cu Cu Cu Cu Cu Cu Cu Cu Cu Cu Cu Cu Cu Cu Cu Cu Cu Cu Cu Cu Cu Cu Cu Cu Cu Cu Cu Ta", "lowest_form_A": [[-15.15, 4.38, 19.22], [-3.14, 3.22, 19.2], [-2.56, 0.69, 19.21], [-8.22, 4.76, 19.21], [-5.67, 4.04, 19.2], [-5.11, 1.44, 19.2], [-10.78, 5.44, 19.21], [-7.6, 2.21, 19.21], [-6.98, -0.37, 19.22], [-12.61, 3.62, 19.21], [-10.09, 2.89, 19.21], [-9.49, 0.32, 19.22], [-6.3, 6.56, 19.22], [5.71, 5.42, 19.2], [6.29, 2.88, 19.21], [0.62, 6.95, 19.21], [3.18, 6.23, 19.2], [3.74, 3.63, 19.2], [-1.93, 7.63, 19.21], [1.25, 4.4, 19.21], [1.86, 1.82, 19.22], [-3.76, 5.81, 19.21], [-1.25, 5.08, 19.21], [-0.64, 2.51, 19.22], [-12.62, 13.13, 19.22], [-0.62, 11.98, 19.2], [-0.04, 9.44, 19.21], [-5.7, 13.52, 19.21], [-3.14, 12.8, 19.2], [-2.58, 10.2, 19.2], [-8.25, 14.2, 19.21], [-5.07, 10.97, 19.21], [-4.46, 8.39, 19.22], [-10.09, 12.38, 19.21], [-7.57, 11.64, 19.21], [-6.96, 9.08, 19.22], [-2.05, 1.56, 21.5], [-12.31, 1.55, 21.6], [-13.63, 3.63, 21.5], [-8.44, -0.75, 21.44], [-9.72, 1.51, 21.48], [-11.02, 3.68, 21.46], [-5.84, -0.76, 21.48], [-7.1, 1.33, 21.5], [-8.45, 3.56, 21.46], [-3.31, -0.72, 21.46], [-4.51, 1.46, 21.6], [-5.96, 3.51, 21.6], [-7.22, 5.77, 21.48], [6.8, 3.75, 21.5], [-3.46, 3.74, 21.6], [-4.78, 5.82, 21.5], [0.41, 1.44, 21.44], [-0.87, 3.7, 21.48], [-2.17, 5.87, 21.46], [3.01, 1.43, 21.48], [1.75, 3.52, 21.5], [0.4, 5.75, 21.46], [5.54, 1.46, 21.46], [4.34, 3.64, 21.6], [2.89, 5.7, 21.6], [1.63, 7.96, 21.48], [0.48, 10.32, 21.5], [-9.78, 10.31, 21.6], [-11.1, 12.38, 21.5], [-5.91, 8.01, 21.44], [-7.19, 10.26, 21.48], [-8.49, 12.44, 21.46], [-3.31, 8.0, 21.48], [-4.57, 10.09, 21.5], [-5.92, 12.32, 21.46], [-0.78, 8.03, 21.46], [-1.98, 10.21, 21.6], [-3.43, 12.26, 21.6], [-4.69, 14.53, 21.48], [-1.04, 1.05, 12.82], [-4.25, 4.36, 12.84], [-3.56, 1.82, 12.83], [-9.26, 5.81, 12.84], [-6.75, 5.05, 12.83], [-6.13, 2.51, 12.84], [-5.48, 0.01, 12.82], [-8.68, 3.23, 12.84], [-8.04, 0.7, 12.81], [-7.4, -1.82, 12.81], [-11.22, 4.03, 12.82], [-10.53, 1.46, 12.83], [-6.33, 6.54, 14.94], [-3.18, 3.26, 14.96], [-2.54, 0.71, 14.94], [-8.23, 4.72, 14.92], [-5.7, 3.99, 14.96], [-5.07, 1.45, 14.95], [-10.76, 5.46, 14.92], [-7.6, 2.16, 14.95], [-6.97, -0.38, 14.94], [-12.66, 3.63, 14.96], [-10.15, 2.91, 14.95], [-9.5, 0.33, 14.96], [-1.07, 1.07, 17.1], [-4.22, 4.36, 17.12], [-3.6, 1.8, 17.12], [-9.28, 5.81, 17.08], [-6.76, 5.09, 17.1], [-6.13, 2.54, 17.12], [-5.49, -0.02, 17.1], [-8.65, 3.27, 17.08], [-8.02, 0.71, 17.1], [-13.7, 4.73, 17.1], [-11.17, 4.0, 17.09], [-10.54, 1.44, 17.1], [7.8, 3.25, 12.82], [4.59, 6.56, 12.83], [5.28, 4.01, 12.83], [-0.44, 7.99, 12.72], [2.08, 7.23, 12.81], [2.72, 4.7, 12.83], [3.37, 2.2, 12.83], [0.15, 5.4, 12.81], [0.8, 2.89, 12.82], [1.45, 0.38, 12.82], [-2.38, 6.21, 12.84], [-1.73, 3.63, 12.83], [2.51, 8.73, 14.92], [5.66, 5.45, 14.96], [6.3, 2.9, 14.93], [0.61, 6.91, 14.88], [3.14, 6.18, 14.95], [3.78, 3.64, 14.95], [-1.91, 7.65, 14.91], [1.25, 4.36, 14.94], [1.88, 1.81, 14.94], [-3.82, 5.82, 14.95], [-1.29, 5.09, 14.92], [-0.65, 2.53, 14.94], [7.78, 3.26, 17.1], [4.63, 6.55, 17.11], [5.25, 3.98, 17.11], [-0.44, 8.0, 17.07], [2.09, 7.28, 17.1], [2.72, 4.73, 17.11], [3.36, 2.17, 17.1], [0.2, 5.47, 17.07], [0.83, 2.91, 17.1], [-4.85, 6.92, 17.1], [-2.32, 6.19, 17.08], [-1.69, 3.63, 17.1], [1.48, 9.82, 12.78], [-1.76, 13.16, 12.8], [-1.06, 10.53, 12.8], [-6.73, 14.58, 12.84], [-4.24, 13.81, 12.84], [-3.6, 11.27, 12.83], [-2.97, 8.77, 12.84], [-6.16, 11.98, 12.83], [-5.52, 9.45, 12.83], [-4.87, 6.93, 12.82], [-8.69, 12.79, 12.83], [-8.05, 10.2, 12.83], [-3.8, 15.3, 14.95], [-0.66, 12.01, 14.95], [-0.01, 9.46, 14.91], [-5.7, 13.47, 14.92], [-3.18, 12.74, 14.98], [-2.54, 10.21, 14.96], [-8.23, 14.22, 14.92], [-5.07, 10.92, 14.94], [-4.44, 8.37, 14.95], [-10.13, 12.38, 14.94], [-7.61, 11.66, 14.92], [-6.98, 9.1, 14.94], [1.46, 9.82, 17.1], [-1.69, 13.12, 17.12], [-1.06, 10.55, 17.11], [-6.76, 14.57, 17.08], [-4.23, 13.85, 17.1], [-3.6, 11.3, 17.12], [-2.96, 8.74, 17.1], [-6.13, 12.03, 17.08], [-5.5, 9.48, 17.1], [-11.18, 13.48, 17.09], [-8.64, 12.76, 17.08], [-8.02, 10.2, 17.1], [-0.81, 0.7, 0.18], [-10.94, 0.73, 0.22], [-12.22, 2.95, 0.24], [-7.14, -1.46, 0.18], [-8.43, 0.7, 0.18], [-9.7, 2.91, 0.19], [-10.92, 5.11, 0.19], [-5.86, 0.71, 0.22], [-7.18, 2.86, 0.24], [-8.4, 5.06, 0.19], [-3.3, 0.7, 0.23], [-4.62, 2.9, 0.28], [-5.89, 5.08, 0.22], [-14.7, 4.36, 2.26], [-9.66, -0.03, 2.27], [-10.93, 2.17, 2.28], [-12.18, 4.38, 2.27], [-7.13, -0.01, 2.26], [-8.41, 2.16, 2.28], [-9.65, 4.36, 2.26], [-4.59, -0.01, 2.28], [-5.87, 2.17, 2.3], [-7.12, 4.35, 2.27], [-2.05, -0.03, 2.27], [-3.33, 2.16, 2.3], [-4.6, 4.37, 2.3], [-10.9, 3.63, 4.33], [-5.84, -0.74, 4.33], [-7.13, 1.44, 4.35], [-8.37, 3.63, 4.32], [-3.31, -0.75, 4.32], [-4.58, 1.44, 4.35], [-5.84, 3.63, 4.35], [-7.09, 5.82, 4.33], [-2.04, 1.43, 4.34], [-12.16, 1.43, 4.35], [-13.42, 3.64, 4.34], [-8.37, -0.75, 4.34], [-9.65, 1.43, 4.34], [-9.61, 2.89, 6.37], [-10.88, 5.09, 6.38], [-5.85, 0.72, 6.4], [-7.1, 2.91, 6.41], [-8.33, 5.1, 6.37], [-3.3, 0.71, 6.39], [-4.57, 2.9, 6.42], [-5.8, 5.1, 6.4], [-0.75, 0.71, 6.41], [-10.89, 0.68, 6.42], [-12.14, 2.89, 6.4], [-7.08, -1.47, 6.4], [-8.38, 0.7, 6.44], [-8.33, 2.18, 8.48], [-9.56, 4.37, 8.39], [-4.6, -0.0, 8.43], [-5.82, 2.2, 8.48], [-7.03, 4.4, 8.44], [-2.03, 0.0, 8.44], [-3.3, 2.16, 8.48], [-4.52, 4.35, 8.48], [-14.63, 4.37, 8.49], [-9.66, -0.06, 8.59], [-10.84, 2.13, 8.45], [-12.11, 4.32, 8.46], [-7.1, -0.01, 8.5], [-7.09, 5.97, 10.52], [-9.38, 1.5, 10.58], [-13.36, 3.59, 10.55], [-5.84, -0.88, 10.51], [-10.68, 3.58, 10.44], [-3.37, -0.74, 10.41], [-6.98, 1.45, 10.57], [-4.6, 1.41, 10.56], [-8.19, 3.78, 10.48], [-2.08, 1.5, 10.55], [-5.75, 3.69, 10.58], [-8.34, -0.74, 10.59], [8.04, 2.89, 0.18], [-2.1, 2.92, 0.22], [-3.37, 5.14, 0.24], [1.71, 0.73, 0.18], [0.42, 2.89, 0.18], [-0.85, 5.1, 0.19], [-2.07, 7.3, 0.2], [2.98, 2.9, 0.22], [1.67, 5.05, 0.24], [0.45, 7.25, 0.2], [5.55, 2.89, 0.23], [4.23, 5.09, 0.28], [2.96, 7.26, 0.22], [-5.85, 6.55, 2.26], [-0.81, 2.16, 2.27], [-2.08, 4.36, 2.28], [-3.33, 6.57, 2.28], [1.72, 2.18, 2.26], [0.44, 4.35, 2.28], [-0.8, 6.55, 2.26], [4.26, 2.18, 2.27], [2.98, 4.36, 2.3], [1.72, 6.54, 2.28], [6.8, 2.16, 2.27], [5.52, 4.35, 2.3], [4.26, 6.56, 2.3], [-2.05, 5.82, 4.34], [3.01, 1.45, 4.33], [1.73, 3.63, 4.34], [0.48, 5.81, 4.33], [5.54, 1.44, 4.32], [4.27, 3.63, 4.35], [3.01, 5.82, 4.35], [1.76, 8.01, 4.33], [6.81, 3.62, 4.34], [-3.31, 3.62, 4.35], [-4.57, 5.83, 4.34], [0.48, 1.44, 4.34], [-0.79, 3.62, 4.34], [-0.76, 5.07, 6.39], [-2.02, 7.27, 6.41], [3.01, 2.9, 6.4], [1.77, 5.09, 6.4], [0.51, 7.26, 6.38], [5.55, 2.89, 6.39], [4.29, 5.08, 6.42], [3.05, 7.28, 6.4], [8.1, 2.9, 6.41], [-2.03, 2.88, 6.42], [-3.28, 5.08, 6.41], [1.77, 0.72, 6.42], [0.49, 2.9, 6.42], [0.53, 4.38, 8.48], [-0.72, 6.54, 8.43], [4.26, 2.17, 8.43], [3.04, 4.37, 8.48], [1.83, 6.56, 8.44], [6.84, 2.19, 8.43], [5.55, 4.34, 8.48], [4.34, 6.54, 8.48], [-5.77, 6.56, 8.49], [-0.75, 2.16, 8.51], [-1.99, 4.33, 8.47], [-3.25, 6.52, 8.47], [1.77, 2.18, 8.5], [1.88, 8.09, 10.48], [-3.22, 3.62, 10.58], [-0.61, 3.67, 10.56], [-4.5, 5.76, 10.56], [3.02, 1.31, 10.52], [-1.85, 5.78, 10.47], [5.52, 1.47, 10.41], [1.82, 3.66, 10.57], [4.23, 3.58, 10.56], [0.61, 6.02, 10.47], [6.77, 3.67, 10.55], [3.1, 5.87, 10.58], [0.52, 1.46, 10.6], [1.72, 9.46, 0.18], [-8.41, 9.49, 0.22], [-9.69, 11.71, 0.24], [-4.61, 7.3, 0.18], [-5.9, 9.46, 0.18], [-7.17, 11.67, 0.2], [-8.39, 13.87, 0.19], [-3.33, 9.47, 0.23], [-4.65, 11.62, 0.24], [-5.87, 13.82, 0.19], [-0.77, 9.46, 0.23], [-2.09, 11.66, 0.28], [-3.36, 13.83, 0.22], [-12.17, 13.12, 2.26], [-7.12, 8.73, 2.26], [-8.4, 10.93, 2.28], [-9.65, 13.14, 2.27], [-4.6, 8.75, 2.27], [-5.88, 10.92, 2.28], [-7.12, 13.12, 2.26], [-2.06, 8.74, 2.28], [-3.34, 10.92, 2.31], [-4.59, 13.11, 2.28], [0.48, 8.72, 2.27], [-0.8, 10.92, 2.3], [-2.07, 13.13, 2.3], [-8.36, 12.39, 4.33], [-3.31, 8.02, 4.35], [-4.58, 10.19, 4.36], [-5.84, 12.38, 4.33], [-0.78, 8.0, 4.33], [-2.05, 10.19, 4.36], [-3.31, 12.39, 4.36], [-4.57, 14.58, 4.33], [0.48, 10.18, 4.35], [-9.63, 10.19, 4.35], [-10.89, 12.4, 4.34], [-5.83, 8.01, 4.34], [-7.1, 10.18, 4.34], [-7.08, 11.64, 6.39], [-8.35, 13.85, 6.37], [-3.29, 9.47, 6.44], [-4.55, 11.66, 6.42], [-5.81, 13.85, 6.38], [-0.77, 9.43, 6.4], [-2.03, 11.65, 6.42], [-3.28, 13.86, 6.4], [1.77, 9.46, 6.41], [-8.35, 9.44, 6.41], [-9.6, 11.65, 6.4], [-4.54, 7.28, 6.42], [-5.81, 9.46, 6.43], [-5.79, 10.94, 8.47], [-7.06, 13.12, 8.39], [-2.0, 8.68, 8.52], [-3.28, 10.94, 8.51], [-4.51, 13.16, 8.44], [0.53, 8.67, 8.43], [-0.78, 10.84, 8.47], [-1.99, 13.09, 8.48], [-12.08, 13.13, 8.47], [-7.05, 8.72, 8.51], [-8.32, 10.88, 8.45], [-9.58, 13.1, 8.44], [-4.51, 8.74, 8.53], [-4.61, 14.73, 10.53], [-9.55, 10.16, 10.58], [-6.96, 10.21, 10.56], [-10.78, 12.32, 10.56], [-3.28, 7.83, 10.56], [-8.22, 12.3, 10.45], [-4.54, 10.24, 10.58], [-2.18, 10.04, 10.57], [-5.75, 12.53, 10.46], [0.22, 9.77, 10.56], [-3.31, 12.48, 10.58], [-5.79, 8.02, 10.6], [-12.02, 1.27, 10.75]], "top_of_the_easiest_route_A": [[-15.15, 4.38, 19.22], [-3.14, 3.22, 19.2], [-2.56, 0.69, 19.21], [-8.22, 4.76, 19.21], [-5.67, 4.04, 19.2], [-5.11, 1.44, 19.2], [-10.78, 5.44, 19.21], [-7.6, 2.21, 19.21], [-6.98, -0.37, 19.22], [-12.61, 3.62, 19.21], [-10.09, 2.89, 19.21], [-9.49, 0.32, 19.22], [-6.3, 6.56, 19.22], [5.71, 5.42, 19.2], [6.29, 2.88, 19.21], [0.62, 6.95, 19.21], [3.18, 6.23, 19.2], [3.74, 3.63, 19.2], [-1.93, 7.63, 19.21], [1.25, 4.4, 19.21], [1.86, 1.82, 19.22], [-3.76, 5.81, 19.21], [-1.25, 5.08, 19.21], [-0.64, 2.51, 19.22], [-12.62, 13.13, 19.22], [-0.62, 11.98, 19.2], [-0.04, 9.44, 19.21], [-5.7, 13.52, 19.21], [-3.14, 12.8, 19.2], [-2.58, 10.2, 19.2], [-8.25, 14.2, 19.21], [-5.07, 10.97, 19.21], [-4.46, 8.39, 19.22], [-10.09, 12.38, 19.21], [-7.57, 11.64, 19.21], [-6.96, 9.08, 19.22], [-2.05, 1.56, 21.5], [-12.31, 1.55, 21.6], [-13.63, 3.63, 21.5], [-8.44, -0.75, 21.44], [-9.72, 1.51, 21.48], [-11.02, 3.68, 21.46], [-5.84, -0.76, 21.48], [-7.1, 1.33, 21.5], [-8.45, 3.56, 21.46], [-3.31, -0.72, 21.46], [-4.51, 1.46, 21.6], [-5.96, 3.51, 21.6], [-7.22, 5.77, 21.48], [6.8, 3.75, 21.5], [-3.46, 3.74, 21.6], [-4.78, 5.82, 21.5], [0.41, 1.44, 21.44], [-0.87, 3.7, 21.48], [-2.17, 5.87, 21.46], [3.01, 1.43, 21.48], [1.75, 3.52, 21.5], [0.4, 5.75, 21.46], [5.54, 1.46, 21.46], [4.34, 3.64, 21.6], [2.89, 5.7, 21.6], [1.63, 7.96, 21.48], [0.48, 10.32, 21.5], [-9.78, 10.31, 21.6], [-11.1, 12.38, 21.5], [-5.91, 8.01, 21.44], [-7.19, 10.26, 21.48], [-8.49, 12.44, 21.46], [-3.31, 8.0, 21.48], [-4.57, 10.09, 21.5], [-5.92, 12.32, 21.46], [-0.78, 8.03, 21.46], [-1.98, 10.21, 21.6], [-3.43, 12.26, 21.6], [-4.69, 14.53, 21.48], [-1.04, 1.09, 12.82], [-4.24, 4.38, 12.84], [-3.57, 1.83, 12.84], [-9.21, 5.86, 12.83], [-6.72, 5.08, 12.84], [-6.12, 2.51, 12.84], [-5.48, 0.01, 12.83], [-8.65, 3.26, 12.85], [-8.04, 0.71, 12.82], [-7.38, -1.82, 12.82], [-11.15, 4.08, 12.83], [-10.57, 1.48, 12.82], [-6.32, 6.56, 14.95], [-3.17, 3.27, 14.96], [-2.53, 0.73, 14.95], [-8.22, 4.74, 14.92], [-5.69, 4.0, 14.96], [-5.06, 1.46, 14.96], [-10.74, 5.49, 14.93], [-7.59, 2.18, 14.94], [-6.96, -0.37, 14.94], [-12.63, 3.66, 14.98], [-10.13, 2.91, 14.92], [-9.5, 0.36, 14.94], [-1.06, 1.08, 17.1], [-4.21, 4.37, 17.12], [-3.59, 1.8, 17.12], [-9.27, 5.82, 17.08], [-6.75, 5.1, 17.1], [-6.12, 2.55, 17.12], [-5.49, -0.02, 17.1], [-8.65, 3.28, 17.08], [-8.02, 0.72, 17.1], [-13.7, 4.74, 17.1], [-11.16, 4.01, 17.08], [-10.54, 1.45, 17.11], [7.83, 3.28, 12.83], [4.61, 6.56, 12.83], [5.29, 4.03, 12.83], [-0.41, 8.07, 12.83], [2.11, 7.26, 12.83], [2.72, 4.7, 12.82], [3.38, 2.2, 12.81], [0.16, 5.47, 12.83], [0.8, 2.92, 12.81], [1.48, 0.39, 12.81], [-2.34, 6.25, 12.84], [-1.73, 3.66, 12.82], [2.52, 8.74, 14.94], [5.68, 5.47, 14.96], [6.32, 2.92, 14.95], [0.62, 6.93, 14.91], [3.16, 6.19, 14.95], [3.79, 3.65, 14.95], [-1.9, 7.67, 14.93], [1.25, 4.38, 14.92], [1.89, 1.83, 14.94], [-3.8, 5.83, 14.95], [-1.28, 5.1, 14.93], [-0.65, 2.55, 14.94], [7.79, 3.27, 17.1], [4.64, 6.56, 17.12], [5.26, 4.0, 17.12], [-0.43, 8.01, 17.08], [2.1, 7.29, 17.1], [2.72, 4.74, 17.11], [3.36, 2.18, 17.1], [0.2, 5.47, 17.08], [0.83, 2.92, 17.1], [-4.85, 6.92, 17.1], [-2.32, 6.2, 17.08], [-1.69, 3.64, 17.1], [1.5, 9.84, 12.82], [-1.67, 13.2, 12.8], [-1.05, 10.57, 12.8], [-6.71, 14.62, 12.84], [-4.19, 13.84, 12.8], [-3.57, 11.31, 12.74], [-2.97, 8.77, 12.84], [-6.14, 12.04, 12.76], [-5.5, 9.49, 12.82], [-4.84, 6.94, 12.82], [-8.67, 12.82, 12.82], [-8.03, 10.24, 12.81], [-3.79, 15.32, 14.94], [-0.64, 12.04, 14.97], [0.0, 9.48, 14.99], [-5.68, 13.49, 14.89], [-3.16, 12.76, 14.94], [-2.54, 10.22, 14.96], [-8.22, 14.23, 14.92], [-5.07, 10.95, 14.93], [-4.44, 8.4, 14.96], [-10.12, 12.4, 14.94], [-7.6, 11.67, 14.91], [-6.96, 9.12, 14.94], [1.47, 9.84, 17.11], [-1.68, 13.13, 17.11], [-1.07, 10.56, 17.12], [-6.75, 14.58, 17.08], [-4.22, 13.86, 17.1], [-3.6, 11.31, 17.11], [-2.96, 8.75, 17.1], [-6.12, 12.04, 17.07], [-5.49, 9.49, 17.1], [-11.16, 13.49, 17.1], [-8.63, 12.76, 17.07], [-8.01, 10.21, 17.1], [-0.83, 0.66, 0.17], [-10.97, 0.7, 0.23], [-12.24, 2.92, 0.24], [-7.16, -1.49, 0.18], [-8.46, 0.67, 0.18], [-9.73, 2.88, 0.2], [-10.94, 5.08, 0.2], [-5.89, 0.67, 0.22], [-7.21, 2.83, 0.23], [-8.43, 5.03, 0.19], [-3.33, 0.67, 0.23], [-4.65, 2.87, 0.28], [-5.92, 5.04, 0.23], [-14.75, 4.29, 2.25], [-9.7, -0.1, 2.27], [-10.98, 2.11, 2.28], [-12.22, 4.32, 2.27], [-7.18, -0.08, 2.27], [-8.46, 2.1, 2.27], [-9.7, 4.3, 2.26], [-4.64, -0.08, 2.28], [-5.92, 2.1, 2.3], [-7.18, 4.29, 2.28], [-2.1, -0.1, 2.25], [-3.38, 2.1, 2.29], [-4.65, 4.3, 2.3], [-10.96, 3.54, 4.33], [-5.91, -0.84, 4.35], [-7.19, 1.34, 4.34], [-8.45, 3.53, 4.33], [-3.38, -0.85, 4.32], [-4.66, 1.34, 4.34], [-5.92, 3.54, 4.35], [-7.18, 5.72, 4.35], [-2.12, 1.33, 4.32], [-12.23, 1.33, 4.35], [-13.48, 3.54, 4.32], [-8.44, -0.86, 4.34], [-9.71, 1.33, 4.33], [-9.72, 2.74, 6.39], [-10.99, 4.97, 6.4], [-5.94, 0.59, 6.42], [-7.19, 2.78, 6.4], [-8.47, 4.96, 6.4], [-3.42, 0.58, 6.38], [-4.67, 2.77, 6.41], [-5.92, 4.97, 6.42], [-0.87, 0.57, 6.38], [-10.97, 0.54, 6.4], [-12.22, 2.77, 6.38], [-7.16, -1.61, 6.43], [-8.45, 0.55, 6.4], [-8.46, 1.99, 8.43], [-9.79, 4.14, 8.43], [-4.69, -0.17, 8.46], [-5.94, 2.04, 8.48], [-7.21, 4.23, 8.44], [-2.19, -0.15, 8.42], [-3.44, 2.0, 8.47], [-4.67, 4.19, 8.48], [-14.8, 4.25, 8.45], [-9.71, -0.22, 8.48], [-11.02, 1.91, 8.47], [-12.26, 4.17, 8.48], [-7.18, -0.18, 8.51], [-7.36, 5.72, 10.52], [-9.59, 1.28, 10.52], [-13.78, 3.45, 10.55], [-5.94, -1.02, 10.57], [-11.28, 3.07, 10.56], [-3.51, -1.0, 10.46], [-7.12, 1.32, 10.55], [-4.72, 1.24, 10.58], [-8.49, 3.48, 10.4], [-2.23, 1.32, 10.55], [-6.0, 3.54, 10.55], [-8.43, -0.89, 10.6], [8.02, 2.85, 0.18], [-2.12, 2.89, 0.22], [-3.4, 5.11, 0.24], [1.68, 0.7, 0.18], [0.39, 2.86, 0.17], [-0.88, 5.06, 0.19], [-2.1, 7.26, 0.2], [2.96, 2.86, 0.22], [1.65, 5.01, 0.23], [0.42, 7.22, 0.19], [5.52, 2.86, 0.24], [4.21, 5.06, 0.28], [2.93, 7.23, 0.22], [-5.9, 6.49, 2.28], [-0.86, 2.09, 2.25], [-2.13, 4.3, 2.27], [-3.38, 6.5, 2.28], [1.67, 2.11, 2.26], [0.39, 4.28, 2.26], [-0.85, 6.48, 2.26], [4.21, 2.11, 2.28], [2.93, 4.29, 2.3], [1.68, 6.47, 2.28], [6.75, 2.09, 2.28], [5.47, 4.29, 2.31], [4.21, 6.49, 2.31], [-2.13, 5.71, 4.32], [2.93, 1.36, 4.34], [1.66, 3.53, 4.34], [0.4, 5.71, 4.32], [5.46, 1.34, 4.34], [4.19, 3.53, 4.36], [2.94, 5.72, 4.35], [1.68, 7.9, 4.34], [6.73, 3.52, 4.36], [-3.39, 3.52, 4.34], [-4.65, 5.73, 4.36], [0.41, 1.33, 4.32], [-0.87, 3.51, 4.31], [-0.86, 4.91, 6.36], [-2.13, 7.12, 6.38], [2.91, 2.78, 6.42], [1.67, 4.96, 6.4], [0.41, 7.14, 6.39], [5.44, 2.77, 6.41], [4.2, 4.97, 6.42], [2.96, 7.15, 6.41], [7.98, 2.76, 6.44], [-2.14, 2.74, 6.38], [-3.39, 4.94, 6.4], [1.67, 0.58, 6.4], [0.39, 2.74, 6.39], [0.43, 4.16, 8.41], [-0.85, 6.28, 8.38], [4.14, 2.01, 8.48], [2.94, 4.24, 8.49], [1.72, 6.44, 8.43], [6.65, 2.01, 8.48], [5.45, 4.2, 8.49], [4.26, 6.41, 8.48], [-5.94, 6.39, 8.51], [-0.88, 1.99, 8.47], [-2.13, 4.12, 8.44], [-3.39, 6.31, 8.48], [1.66, 2.01, 8.49], [1.61, 7.97, 10.52], [-3.44, 3.39, 10.58], [-0.7, 3.42, 10.52], [-4.75, 5.58, 10.58], [2.84, 1.09, 10.58], [-2.09, 5.37, 10.51], [5.24, 1.07, 10.5], [1.83, 3.41, 10.56], [4.22, 3.41, 10.57], [0.66, 5.54, 10.41], [6.67, 3.46, 10.57], [3.07, 5.74, 10.56], [0.37, 1.3, 10.59], [1.7, 9.42, 0.18], [-8.44, 9.45, 0.23], [-9.71, 11.67, 0.24], [-4.64, 7.27, 0.18], [-5.93, 9.43, 0.18], [-7.2, 11.63, 0.2], [-8.41, 13.83, 0.2], [-3.36, 9.43, 0.23], [-4.68, 11.58, 0.23], [-5.9, 13.78, 0.19], [-0.8, 9.42, 0.24], [-2.12, 11.62, 0.28], [-3.39, 13.8, 0.22], [-12.22, 13.05, 2.27], [-7.18, 8.66, 2.28], [-8.44, 10.86, 2.29], [-9.7, 13.07, 2.29], [-4.66, 8.68, 2.28], [-5.93, 10.85, 2.28], [-7.17, 13.05, 2.27], [-2.11, 8.67, 2.28], [-3.39, 10.85, 2.3], [-4.64, 13.03, 2.27], [0.43, 8.65, 2.27], [-0.85, 10.85, 2.3], [-2.12, 13.06, 2.29], [-8.43, 12.29, 4.35], [-3.39, 7.91, 4.35], [-4.66, 10.09, 4.37], [-5.91, 12.28, 4.34], [-0.85, 7.89, 4.32], [-2.12, 10.09, 4.36], [-3.38, 12.28, 4.34], [-4.65, 14.48, 4.3], [0.41, 10.08, 4.34], [-9.7, 10.1, 4.36], [-10.95, 12.29, 4.36], [-5.92, 7.91, 4.36], [-7.18, 10.09, 4.36], [-7.15, 11.51, 6.42], [-8.43, 13.72, 6.41], [-3.39, 9.34, 6.44], [-4.63, 11.53, 6.42], [-5.91, 13.72, 6.37], [-0.87, 9.3, 6.39], [-2.12, 11.52, 6.41], [-3.38, 13.75, 6.34], [1.67, 9.31, 6.42], [-8.44, 9.32, 6.43], [-9.67, 11.52, 6.42], [-4.65, 7.15, 6.44], [-5.91, 9.33, 6.46], [-5.81, 10.8, 8.53], [-7.12, 12.94, 8.45], [-2.15, 8.47, 8.43], [-3.34, 10.8, 8.56], [-4.62, 13.05, 8.39], [0.36, 8.56, 8.49], [-0.89, 10.71, 8.46], [-2.15, 13.03, 8.39], [-12.2, 12.96, 8.5], [-7.17, 8.57, 8.54], [-8.36, 10.73, 8.48], [-9.64, 12.94, 8.51], [-4.64, 8.55, 8.53], [-4.86, 14.57, 10.5], [-9.58, 10.01, 10.59], [-6.85, 10.06, 10.58], [-10.92, 12.21, 10.57], [-3.36, 7.52, 10.6], [-8.22, 12.07, 10.51], [-0.81, 7.38, 10.49], [-4.29, 9.83, 10.61], [-1.89, 9.43, 10.58], [-4.76, 12.16, 10.58], [0.38, 10.19, 10.56], [-5.9, 7.82, 10.6], [-13.21, 0.96, 10.7]]}, "run_times": ["search for forms and paths on the learned potential PET-MAD, 7 runs (107 to 417 atoms): 2 to 4,444 s each on 8 vCPUs (AMD EPYC).", "search for forms and paths on the learned potential PET-MAD, 2 runs (416 to 418 atoms): 3,590 to 5,181 s each on 60 vCPUs (Intel Xeon).", "force constants on the learned potential PET-MAD, from which DFT's optimiser starts, 28 runs (416 to 417 atoms): 58 to 166 s each on 32 vCPUs (AMD EPYC, Intel Xeon).", "r²SCAN relaxations of forms, paths and saddles in the DFT code, 29 runs (416 to 417 atoms): 59 to 443 s each on one H100.", "search for forms and paths on the learned potential PET-MAD, 7 runs (416 to 417 atoms): 2 to 686 s each on 32 vCPUs (AMD EPYC, Intel Xeon).", "r²SCAN single point, with a search for lower electronic states, in the DFT code, 8 runs (416 to 417 atoms): 114 to 313 s each on one H100.", "PBEsol stresses of the perfect crystal, for its lattice, in the DFT code (1 atoms): 4 s on 16 vCPUs (AMD EPYC).", "PBEsol single point, with a search for lower electronic states, in the DFT code, 4 runs (416 to 417 atoms): 69 to 81 s each on one H100.", "RPBE stresses of the perfect crystal, for its lattice, in the DFT code (1 atoms): 5 s on 16 vCPUs (AMD EPYC).", "RPBE single point, with a search for lower electronic states, in the DFT code, 4 runs (416 to 417 atoms): 77 to 99 s each on one H100.", "r²SCAN relaxations of forms, paths and saddles in the DFT code, 8 runs (107 to 108 atoms): 240 to 584 s each on 8 vCPUs (AMD EPYC, Intel Xeon).", "r²SCAN single point, with a search for lower electronic states, in the DFT code, 6 runs (107 to 108 atoms): 23 to 34 s each on one H200.", "PBEsol single point, with a search for lower electronic states, in the DFT code, 4 runs (107 to 108 atoms): 18 to 21 s each on one H200.", "RPBE single point, with a search for lower electronic states, in the DFT code, 4 runs (107 to 108 atoms): 18 to 30 s each on one H200.", "r²SCAN single point, with a search for lower electronic states, in the DFT code (108 atoms): 371 s on 16 vCPUs (AMD EPYC).", "PBEsol single point, with a search for lower electronic states, in the DFT code (108 atoms): 311 s on 8 vCPUs (AMD EPYC).", "RPBE single point, with a search for lower electronic states, in the DFT code (108 atoms): 339 s on 8 vCPUs (AMD EPYC)."]}